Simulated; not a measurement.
{"material": "amorphous Ge₁₄Sb₁₁Te₇₅", "family": "selector and phase-change alloys", "design": {"base": "Te", "second": "Sb", "second_percent": 11, "third": "Ge", "third_percent": 14, "fourth": null, "fourth_percent": 0}, "nominal_atomic_percent": {"Ge": 14.0, "Sb": 11.0, "Te": 75.0}, "method": "One cell of this glass, which learned potentials quenched from the melt and DFT then relaxed. One cell's values scatter about the glass's. The melts were cooled under a load, which was chosen to bring six trial glasses near their measured densities. So fast a quench leaves more disorder than a real glass has, and the composition may really crystallise or unmix. VASP then calculated the cells in r²SCAN+rVV10 at one k-point, without spin. A cell counts as relaxed if no force is over 0.15 eV/Å. A learned potential proposes how the ions follow a strain or a field, and directions in which it slides are pinned. That can leave one cell's modulus a fifth too high. The moduli are Voigt's averages, an upper bound. Neighbours are counted within 0.4 Å of the sum of their covalent radii but not across four-membered rings, and their means are over the atoms. The mean bond length averages each kind of bond's median. The formation energy is from the elements' crystals and molecules, whose runs had their own cutoff and k-meshes, with no correction. The electrons' responses are plain r²SCAN's. The spectrum is of independent electrons on a finer mesh, with the empty bands raised by HSE06's shift. Tauc's line is fitted where α is 100,000 to 400,000 per cm. The index is at 1550 nm, from that spectrum alone. The index leaves out the defects' absorption, below the Tauc gap or under 0.25 eV in r²SCAN. A nearly gapless cell's index can be a fifth from the others'.", "check_against_measurements": {"summary": "Against measurements on chalcogenide films and glasses, this method's mean error, and its root-mean-square error in a change, were: density 3% low and 4% (32 cases, and 1 with no value); Young's modulus 14% low and 20% (32 cases); index 7% high and 11% (18 cases); dielectric constant κ 4% high and 24% (8 cases, and 2 with no value); Tauc gap 22% low and 29% (27 cases). Over amorphous materials of all sorts, they were 1% high and 2% for 50 bond lengths, and 1% high and 13% for 53 coordination numbers. Between like materials the Tauc gap did no better than predicting no change. There were too few cases to judge dielectric constant κ. No formation energy or thermal conductivity was compared.", "properties": {"density": {"bar": "met", "least_change_taken_as_resolved": "10%"}, "Young's modulus": {"bar": "missed, with an error in a change of 20%, against a bar of 13% and 44% for predicting no change", "least_change_taken_as_resolved": "22%"}, "refractive index": {"bar": "missed, with an error in a change of 11%, against a bar of 3.5% and 22% for predicting no change", "least_change_taken_as_resolved": "13%"}, "mean bond length": {"bar": "missed, with an error in a change of 2.7% among films, against a bar of 2% and 22% for predicting no change", "least_change_taken_as_resolved": "4%"}, "mean coordination number": {"bar": "missed, with an error in a change of 13% (15% among films), against a bar of 10% and 69% for predicting no change", "least_change_taken_as_resolved": "17%"}}, "failed": {"Tauc gap, between like materials": "an error in a change of 29%, against a bar of 9% and 24% for predicting no change"}}, "atoms_in_the_cell": {"Ge": 14, "Sb": 12, "Te": 76}, "density_g_per_cm3": 5.624, "youngs_modulus_gpa": 20.642, "mean_coordination": 2.706, "mean_bond_length_angstrom": 2.823, "formation_energy_ev_per_atom": 0.051, "refractive_index": 4.621, "tauc_gap_ev": 0.517, "bulk_modulus_gpa": 18.57, "shear_modulus_gpa": 7.85, "hse06_gap_between_levels_at_gamma_ev": 0.292, "failures": ["It gave no response to a field. Its gap in r²SCAN is under 0.25 eV, which is too narrow for a finite field."], "structure_from_the_learned_potential": {"cubic_cell_side_angstrom": 15.078, "positions_angstrom": {"Ge": [[6.099, 2.827, 0.615], [5.452, 1.133, 5.517], [4.578, 2.276, 8.577], [0.509, 6.769, 0.887], [1.55, 14.405, 13.332], [11.522, 3.32, 2.872], [10.64, 3.386, 10.945], [8.204, 5.528, 2.536], [12.63, 4.676, 14.455], [4.365, 5.987, 1.108], [7.132, 5.296, 13.257], [11.967, 8.107, 14.178], [13.902, 11.643, 3.9], [8.861, 14.853, 5.831]], "Sb": [[13.46, 4.845, 8.16], [13.887, 8.317, 2.462], [13.724, 8.847, 7.292], [10.647, 0.723, 9.2], [10.66, 7.324, 10.051], [11.211, 11.374, 1.249], [7.92, 1.33, 12.686], [8.922, 10.309, 13.199], [5.053, 13.169, 12.719], [2.051, 5.215, 10.582], [10.499, 6.744, 5.95], [12.285, 14.954, 3.974]], "Te": [[14.578, 6.217, 13.533], [0.968, 3.15, 13.915], [13.787, 9.922, 0.081], [13.726, 3.476, 10.749], [7.336, 7.438, 7.868], [2.577, 8.327, 0.321], [13.696, 12.078, 11.909], [1.52, 8.78, 7.709], [1.374, 5.664, 7.882], [3.741, 7.825, 3.216], [14.044, 14.591, 12.994], [7.217, 0.211, 3.879], [13.986, 13.326, 5.878], [8.468, 3.599, 14.926], [1.682, 14.809, 4.435], [7.4, 7.98, 10.624], [8.943, 12.794, 2.578], [4.6, 11.77, 2.684], [4.823, 14.549, 7.55], [11.737, 5.61, 1.639], [7.777, 14.432, 8.128], [3.254, 7.691, 11.188], [4.949, 10.034, 6.61], [5.777, 4.171, 2.856], [9.794, 8.936, 0.727], [13.586, 7.379, 9.775], [1.97, 5.968, 4.173], [11.445, 9.508, 11.886], [6.417, 3.109, 6.852], [6.496, 11.5, 14.703], [13.875, 2.474, 3.797], [7.831, 9.746, 3.637], [3.441, 1.811, 3.978], [2.144, 11.994, 14.084], [10.424, 4.848, 8.123], [1.859, 14.902, 7.396], [2.028, 2.597, 7.766], [7.856, 10.765, 10.406], [2.135, 0.984, 0.161], [10.67, 12.966, 9.027], [11.801, 10.087, 3.993], [3.39, 11.866, 5.27], [10.427, 9.083, 7.793], [10.255, 12.719, 5.141], [0.758, 9.934, 3.739], [4.653, 1.9, 11.27], [10.864, 1.262, 1.459], [1.549, 11.592, 8.044], [13.592, 0.97, 9.538], [4.624, 6.73, 7.636], [10.662, 5.323, 12.82], [13.425, 6.618, 5.536], [1.309, 8.782, 12.771], [1.563, 4.525, 1.759], [7.413, 11.154, 6.012], [4.709, 11.104, 10.807], [2.341, 13.109, 1.811], [13.473, 2.243, 14.961], [13.97, 2.101, 6.744], [8.144, 14.192, 15.01], [6.682, 7.306, 0.371], [5.573, 0.294, 0.721], [7.339, 13.901, 11.245], [4.76, 4.878, 9.75], [10.816, 1.42, 6.297], [9.526, 4.027, 4.411], [13.424, 12.426, 9.122], [7.829, 3.406, 10.731], [10.72, 1.065, 12.428], [1.874, 11.609, 10.937], [7.26, 7.149, 4.613], [5.518, 9.047, 13.57], [4.686, 4.104, 13.886], [13.67, 13.365, 1.915], [10.436, 12.673, 13.718], [2.803, 14.768, 10.971]]}}, "structure_relaxed_by_dft": {"cubic_cell_side_angstrom": 15.319, "positions_angstrom": {"Ge": [[6.2, 2.945, 0.643], [5.754, 1.401, 5.418], [4.679, 2.484, 8.439], [0.546, 6.962, 0.899], [1.553, 14.637, 13.519], [11.814, 3.38, 2.961], [10.873, 3.297, 11.374], [8.435, 5.629, 2.699], [12.931, 4.727, 14.805], [4.373, 6.118, 0.981], [7.109, 5.463, 13.538], [12.052, 8.114, 14.521], [14.148, 11.885, 3.948], [9.057, 15.107, 5.824]], "Sb": [[13.508, 4.921, 8.276], [14.169, 8.412, 2.636], [13.966, 8.886, 7.481], [10.696, 0.519, 9.212], [10.573, 7.445, 10.172], [11.36, 11.392, 1.353], [8.234, 1.182, 13.026], [8.979, 10.522, 13.491], [5.126, 13.466, 12.886], [2.185, 5.077, 10.885], [10.529, 6.803, 5.961], [12.562, 15.199, 3.868]], "Te": [[14.853, 6.242, 13.823], [1.067, 3.29, 14.144], [13.885, 9.95, 0.214], [13.593, 3.417, 10.969], [7.012, 7.978, 8.041], [2.637, 8.588, 0.33], [13.843, 12.248, 12.027], [1.445, 8.963, 8.087], [1.162, 5.573, 8.297], [3.876, 8.108, 2.948], [14.28, 14.74, 13.248], [7.555, 0.476, 3.804], [14.198, 13.697, 5.801], [8.548, 3.668, 15.099], [1.886, 0.194, 4.323], [7.286, 8.278, 10.832], [8.825, 12.46, 2.699], [4.587, 12.069, 2.866], [5.034, 14.945, 7.314], [12.101, 5.712, 1.752], [7.964, 14.622, 8.123], [3.356, 7.537, 11.64], [4.909, 10.375, 6.793], [5.936, 4.424, 2.83], [9.919, 8.982, 0.788], [13.514, 7.337, 9.937], [1.955, 6.422, 4.125], [11.523, 9.515, 12.215], [6.733, 3.289, 6.898], [6.646, 11.824, 14.936], [14.088, 2.418, 3.942], [7.983, 9.724, 3.731], [3.656, 2.295, 4.076], [2.29, 12.263, 14.411], [10.368, 5.031, 8.175], [2.109, 15.18, 7.072], [1.857, 2.563, 7.814], [8.038, 11.104, 10.693], [2.224, 1.042, 0.026], [10.918, 13.047, 8.885], [12.128, 10.211, 4.122], [3.124, 12.094, 5.449], [10.288, 9.095, 7.88], [10.32, 12.907, 5.042], [0.766, 10.155, 3.913], [5.384, 1.871, 10.943], [11.213, 1.515, 1.269], [1.472, 11.692, 7.966], [13.736, 0.866, 9.764], [4.427, 6.858, 7.733], [10.954, 5.316, 13.141], [13.776, 6.641, 5.784], [1.315, 9.022, 12.721], [1.623, 4.737, 1.878], [7.29, 11.382, 5.916], [4.76, 11.234, 11.167], [2.449, 13.304, 1.804], [13.845, 2.312, 15.237], [14.276, 1.884, 7.092], [8.305, 14.504, 0.086], [6.737, 7.385, 0.291], [5.753, 0.397, 0.907], [7.461, 14.11, 11.367], [4.833, 4.973, 9.79], [11.106, 1.32, 6.456], [9.76, 4.004, 4.49], [13.706, 12.614, 9.28], [8.016, 3.032, 10.718], [11.006, 0.984, 12.741], [1.921, 11.68, 11.416], [7.641, 7.035, 5.004], [5.725, 9.293, 13.743], [4.756, 4.107, 14.092], [13.859, 13.489, 1.861], [10.584, 12.819, 14.133], [2.66, 14.75, 11.146]]}}, "run_times": ["melt and quench on a learned NEP in LAMMPS, and an anneal on PET-MAD-S 1.6, 6 runs (97 to 102 atoms): 942 to 1,255 s each on 4 vCPUs (AMD EPYC).", "r²SCAN+rVV10 relaxation in VASP, 6 runs (97 to 102 atoms): 787 to 1,728 s each on 16 vCPUs (AMD EPYC, Intel Xeon).", "r²SCAN response to a field in VASP, with no result, 2 runs: 114 to 146 s each on 16 vCPUs (AMD EPYC).", "r²SCAN+rVV10 elastic constants in VASP, 6 runs (97 to 102 atoms): 1,024 to 1,544 s each on 16 vCPUs (AMD EPYC, Intel Xeon).", "HSE06 levels in VASP, 4 runs (97 to 102 atoms): 205 to 317 s each on 16 vCPUs (AMD EPYC, Intel Xeon).", "r²SCAN optical spectrum in VASP, 4 runs (97 to 102 atoms): 697 to 1,014 s each on 16 vCPUs (AMD EPYC).", "r²SCAN response to a field in VASP, 2 runs (98 to 102 atoms): 1,754 to 4,605 s each on 16 vCPUs (AMD EPYC, Intel Xeon).", "r²SCAN+rVV10 force constants in VASP, 2 runs (98 to 102 atoms): 710 to 1,046 s each on 16 vCPUs (AMD EPYC, Intel Xeon)."]}